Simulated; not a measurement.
{"formula": "Ba2Si3", "space_group": "Cmcm", "property": "plasma frequency and Fermi velocity", "method": {"name": "r²SCAN", "program": "The DFT code and BoltzTraP2 26.3.1", "known_error": "In our tests on 28 metals, its plasma frequencies missed the measured ones by 13% in the median and were mostly too high, most of all in the magnets Fe and FeSn, at 1.7 and 2.6 times the measured."}, "notes": ["BoltzTraP2 interpolated the bands from 340 irreducible k-points. The sums over the Fermi surface are at 300 K, without spin–orbit coupling. The plasma frequency is Drude's, unscreened. All electrons are taken to have one mean free path λ, which isn't calculated. Correlations that make electrons heavier are left out."], "structure": {"cell": {"a": 5.125, "b": 26.186, "c": 4.101}, "sites": [["Ba", "4c", 0, 0.0693, 0.25], ["Ba", "4c", 0, 0.7989, 0.25], ["Si", "4c", 0, 0.3862, 0.25], ["Si", "4c", 0, 0.4776, 0.25], ["Si", "4c", 0, 0.6633, 0.25]], "relaxed_in": "r²SCAN", "starting_structure": "a calculated one from the Alexandria database"}, "values": {"plasma_frequency_eV": 3.05, "rms_fermi_velocity_1e5_m_per_s": 4.96, "resistivity_times_mean_free_path_1e-16_ohm_m2": 27.7, "lowest_plasma_frequency_eV": 1.21, "highest_plasma_frequency_eV": 4.63, "resistivity_times_mean_free_path_along_best_axis_1e-16_ohm_m2": 12.6, "resistivity_times_mean_free_path_along_worst_axis_1e-16_ohm_m2": 146}, "ground_state": {"method": "r²SCAN", "program": "dft", "energy_above_hull_meV_per_atom": 24, "magnetic_order": "none"}, "notes_on_the_results": {"notes": ["The plasma frequency is 4.63 eV along c, 2.23 along a and 1.21 along b, with a root mean square of 3.05.", "The resistivity times λ is 12.6 × 10⁻¹⁶ Ω m² along c, 44.9 along a and 146 along b, with a harmonic mean of 27.7."]}, "run_times": {"this_property": ["r²SCAN single point with band energies, 5 runs (10 atoms, 168 k-points): from 5 s (bands at 60 k-points) to 11 s (bands at 320 k-points) on 16 vCPUs (AMD EPYC), summing to 45 s.", "BoltzTraP2, band interpolation and Boltzmann transport, 3 runs (10 atoms): from 3 s (6 bands, 60 irreducible k-points) to 4 s (7 bands, 340 irreducible k-points) on 4 vCPUs (AMD EPYC), summing to 10 s.", "Together these used 13 vCPU-minutes."]}}